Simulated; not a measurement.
{"material": "amorphous SiO₂/largely crystalline HfO₂ with an oxide layer of 50% Ba and 50% Pa", "family": "dipole layers between amorphous silica and largely crystalline hafnia", "design": {"dopant": "Ba", "codopant": "Pa", "share": 50}, "added_cations_1e14_per_cm2": {"Ba": 3.63, "Pa": 3.63}, "method": "Learned potentials made this structure. NEP89 quenched the two films, and PET-MAD relaxed them, and then, with every mass set to 25 u, melted the middle of the stack at 5000 K, held it at 3200 K for 4.5 ps, cooled it to 1400 K in 9 ps and then to 100 K, and relaxed it. r²SCAN at 500 eV (PAW, Γ point, dipole correction) then relaxed it for up to 12 steps, towards 0.12 eV/Å. Atoms tagged 0 stayed where the potentials put them, and those tagged 2 moved as one body. The undoped stacks' and crystalline oxides' values were calculated beforehand in the DFT code, with the same PAW files. A threshold shift is the vacuum step of a blank, which is the same stack with a layer of HfO₂, less this stack's.", "check_against_measurements": "This method missed its check: for six elements, differences between mean shifts were 0.32 V off, where 0.25 was allowed and predicting no change gives 0.44. That supports a large change's direction, and not its size. The other quantities are unchecked. No measured shift was compared for Ba. No measured shift was compared for Pa.", "limits": "There is no silicon channel, gate metal or fixed charge, and the layer was put at the interface by hand. The potentials have no explicit long-range electrostatics. PET-MAD's energies favour large dipoles more than r²SCAN's do, so it probably exaggerates differences between layers. The slab's free faces can set its gap. The melt's height is fixed by an assumed volume for each oxide, which the added thickness mostly repeats.", "note": "This is one small glass. Its step scatters from glass to glass by 0.6 to 1.2 V, depending on the layer, so only the mean of many is a prediction. A state's shares are as the DFT code divides it among the atoms, and another division would give other shares.", "zero_of_the_shifts": "The blank only adds HfO₂ to HfO₂, which should shift nothing, yet its vacuum step lies 0.26 ± 0.05 V from that of the stack with no layer, for an unknown cause. So the zero of these shifts is unsure by about that much, and those from the blank were mostly more negative than the measured ones.", "threshold_shift_of_all_cells_V": {"mean": -0.665, "standard_error": 0.073, "cells": 128, "mean_from_the_stack_with_no_layer": -0.401}, "r2SCAN": {"vacuum_step_hafnia_less_silica_eV": -0.518, "slab_gap_eV": 3.411, "highest_filled_state_shares": {"O": 0.88, "Si": 0.0, "Hf": 0.02, "Pa": 0.09, "Ba": 0.01}, "lowest_empty_state_shares": {"O": 0.18, "Si": 0.0, "Hf": 0.02, "Pa": 0.78, "Ba": 0.02}, "threshold_shift_V": -1.031, "largest_force_left_eV_per_angstrom": 0.084, "dopants": {"Ba": {"effective_coordination_number": 5.34, "oxygen_bond_angstrom": 2.733, "share_of_its_oxygens_on_Si": 0.53, "share_of_its_oxygens_on_Hf": 0.24}, "Pa": {"effective_coordination_number": 5.19, "oxygen_bond_angstrom": 2.178, "share_of_its_oxygens_on_Si": 0.14, "share_of_its_oxygens_on_Hf": 0.64}}, "Si_O_Si_bridges": 45, "oxygens_on_one_Si": 6, "O_O_bonds": 0}, "structure_from_the_learned_potentials": {"cell_angstrom": [10.5, 10.5, 30.0], "elements": "O O Si O O O O O O O Si O O O Si Si O O Si Si O O Si Si O O Si O Si Si O Si Si Si Si Si O Si Si O Si O Si O O O O O Si O O O O O O Si O O O O O O O Si O O Si O O O O O Hf O O Hf O O O O O Hf Hf Hf O Hf O O O O Hf O O O Hf O O Hf Hf O O O O O O O Hf O O O Hf Hf Hf O O O O O O O O Hf O O O Hf Hf Hf O Hf O Hf O O Hf O O O O Hf Hf Hf O O Pa O O Pa O Ba O O Ba Ba Ba O O O O O O O O Pa O Pa", "tags": "0101110100101101000010010111110001110000000001010000111101111101111110002112122122111122222122111122112112122111211221212211211212222112112212211111111111111111111111", "positions_angstrom": [[8.918, 8.432, 8.428], [3.176, 0.104, 12.27], [9.775, 1.052, 7.194], [7.989, 10.234, 10.234], [1.544, 6.524, 10.877], [5.584, 0.624, 11.109], [4.837, 8.443, 8.026], [8.599, 5.783, 14.844], [6.283, 1.078, 8.642], [0.777, 1.049, 6.607], [6.495, 8.019, 12.17], [5.702, 6.305, 5.597], [0.845, 0.101, 10.927], [4.86, 6.612, 10.003], [7.134, 6.383, 6.47], [1.574, 10.192, 12.328], [3.78, 4.45, 5.342], [2.109, 9.531, 5.482], [1.842, 8.138, 6.323], [5.511, 2.351, 7.996], [7.278, 8.692, 13.364], [2.535, 3.349, 7.296], [4.111, 5.93, 5.993], [7.868, 3.882, 10.442], [6.579, 3.515, 7.773], [1.486, 8.55, 12.354], [0.518, 1.34, 9.962], [3.759, 5.114, 11.728], [0.466, 7.503, 11.622], [8.524, 8.694, 9.985], [4.159, 5.885, 7.617], [8.142, 3.76, 7.495], [2.794, 3.078, 8.865], [10.209, 3.531, 12.048], [2.219, 5.066, 11.091], [9.938, 6.468, 14.298], [8.94, 2.442, 6.894], [2.239, 0.499, 6.18], [9.228, 8.556, 6.837], [8.087, 7.658, 6.068], [5.133, 6.892, 8.46], [8.111, 5.044, 6.47], [3.501, 2.99, 6.031], [4.367, 2.756, 9.065], [4.866, 2.257, 6.522], [10.386, 2.526, 10.794], [2.849, 6.98, 5.674], [6.394, 4.583, 10.682], [3.508, 9.333, 8.355], [3.264, 0.193, 7.461], [6.653, 6.576, 8.012], [2.259, 8.384, 7.892], [7.334, 7.861, 10.734], [8.921, 4.42, 11.546], [1.239, 4.257, 12.114], [4.359, 10.068, 11.291], [0.204, 7.961, 6.38], [2.332, 4.385, 9.658], [7.545, 2.288, 10.644], [5.9, 6.481, 12.448], [5.032, 8.751, 11.907], [9.957, 2.802, 13.415], [8.663, 4.085, 9.006], [6.871, 0.909, 10.151], [3.595, 9.742, 9.898], [0.615, 5.486, 14.904], [5.268, 5.625, 11.22], [1.93, 1.82, 9.352], [10.165, 6.61, 12.684], [9.102, 10.183, 6.585], [2.8, 1.732, 5.249], [9.939, 0.973, 8.814], [10.346, 8.05, 24.324], [5.123, 7.906, 20.851], [5.082, 10.438, 20.975], [6.845, 2.802, 24.327], [10.345, 2.42, 19.059], [1.598, 4.095, 24.698], [3.346, 1.326, 22.937], [3.261, 5.194, 19.15], [10.344, 9.301, 22.741], [3.346, 2.8, 24.325], [3.322, 8.978, 17.221], [10.337, 9.09, 20.676], [4.959, 2.556, 17.105], [8.554, 6.51, 19.4], [8.596, 1.656, 24.751], [3.346, 6.577, 22.939], [6.847, 6.576, 22.938], [8.594, 9.345, 24.699], [8.596, 5.464, 23.226], [8.662, 10.482, 21.102], [10.346, 6.579, 22.935], [1.594, 1.654, 24.749], [1.518, 1.244, 19.485], [3.062, 10.358, 19.066], [1.574, 7.258, 17.328], [10.359, 3.844, 20.632], [3.346, 8.051, 24.326], [5.095, 1.654, 24.75], [1.531, 10.485, 21.113], [1.661, 9.936, 16.649], [10.345, 1.328, 22.938], [8.952, 6.547, 17.338], [8.842, 9.739, 16.465], [5.096, 6.904, 24.751], [5.212, 6.409, 19.352], [6.845, 9.3, 22.742], [10.345, 4.052, 22.744], [8.556, 7.968, 20.867], [6.816, 9.083, 20.583], [8.651, 1.234, 19.473], [6.847, 8.049, 24.326], [5.059, 5.833, 17.369], [1.668, 7.961, 20.78], [5.091, 4.095, 24.699], [8.592, 4.096, 24.701], [10.394, 5.185, 19.053], [6.846, 1.327, 22.939], [4.106, 8.056, 15.729], [8.598, 6.904, 24.751], [5.096, 0.214, 23.226], [6.833, 7.683, 18.976], [1.565, 5.212, 21.057], [3.345, 4.051, 22.741], [3.316, 3.772, 20.635], [6.876, 3.752, 20.582], [1.594, 0.215, 23.223], [7.06, 10.426, 19.087], [5.095, 5.465, 23.226], [5.095, 9.345, 24.699], [8.594, 0.216, 23.226], [6.845, 4.05, 22.743], [5.077, 5.166, 21.044], [3.441, 9.09, 20.64], [1.594, 9.345, 24.697], [3.526, 7.764, 18.938], [6.941, 5.172, 19.189], [3.346, 9.299, 22.742], [10.346, 2.8, 24.327], [1.594, 6.553, 19.338], [1.595, 5.465, 23.226], [1.594, 6.904, 24.751], [10.31, 7.73, 19.148], [3.648, 4.283, 17.026], [3.058, 2.5, 18.918], [9.916, 8.313, 10.725], [5.167, 1.23, 18.709], [7.13, 2.468, 18.912], [2.905, 6.747, 14.107], [1.5, 3.939, 16.934], [5.088, 2.694, 20.503], [6.753, 7.63, 15.924], [1.657, 2.52, 14.629], [8.875, 0.375, 14.045], [10.353, 10.372, 19.055], [10.255, 7.955, 14.88], [3.573, 4.386, 15.033], [4.951, 10.194, 17.314], [8.622, 2.66, 20.936], [8.681, 5.203, 21.066], [1.58, 2.655, 20.957], [0.874, 0.307, 13.592], [9.858, 4.607, 16.631], [9.426, 2.825, 16.17], [10.426, 8.674, 16.954]]}, "structure_after_r2SCAN": {"cell_angstrom": [10.5, 10.5, 30.0], "elements": "O O Si O O O O O O O Si O O O Si Si O O Si Si O O Si Si O O Si O Si Si O Si Si Si Si Si O Si Si O Si O Si O O O O O Si O O O O O O Si O O O O O O O Si O O Si O O O O O Hf O O Hf O O O O O Hf Hf Hf O Hf O O O O Hf O O O Hf O O Hf Hf O O O O O O O Hf O O O Hf Hf Hf O O O O O O O O Hf O O O Hf Hf Hf O Hf O Hf O O Hf O O O O Hf Hf Hf O O Pa O O Pa O Ba O O Ba Ba Ba O O O O O O O O Pa O Pa", "tags": "0101110100101101000010010111110001110000000001010000111101111101111110002112122122111122222122111122112112122111211221212211211212222112112212211111111111111111111111", "positions_angstrom": [[8.918, 8.432, 8.428], [3.255, 0.157, 12.246], [9.775, 1.052, 7.194], [8.027, 10.237, 10.21], [1.607, 6.575, 10.907], [5.63, 0.616, 11.092], [4.837, 8.443, 8.026], [9.067, 5.869, 15.123], [6.283, 1.078, 8.642], [0.777, 1.049, 6.607], [6.572, 8.017, 12.199], [5.702, 6.305, 5.597], [0.85, 0.173, 10.988], [4.877, 6.623, 10.007], [7.134, 6.383, 6.47], [1.65, 10.289, 12.365], [3.78, 4.45, 5.342], [2.109, 9.531, 5.482], [1.842, 8.138, 6.323], [5.511, 2.351, 7.996], [7.39, 8.648, 13.388], [2.535, 3.349, 7.296], [4.111, 5.93, 5.993], [7.888, 3.889, 10.451], [6.579, 3.515, 7.773], [1.556, 8.646, 12.37], [0.514, 1.366, 9.969], [3.796, 5.112, 11.73], [0.55, 7.57, 11.669], [8.571, 8.696, 10.0], [4.159, 5.885, 7.617], [8.142, 3.76, 7.495], [2.794, 3.078, 8.865], [10.238, 3.564, 12.04], [2.256, 5.102, 11.092], [10.316, 6.595, 14.427], [8.94, 2.442, 6.894], [2.239, 0.499, 6.18], [9.228, 8.556, 6.837], [8.087, 7.658, 6.068], [5.133, 6.892, 8.46], [8.111, 5.044, 6.47], [3.501, 2.99, 6.031], [4.367, 2.756, 9.065], [4.866, 2.257, 6.522], [10.388, 2.588, 10.758], [2.849, 6.98, 5.674], [6.413, 4.589, 10.669], [3.508, 9.333, 8.355], [3.264, 0.193, 7.461], [6.653, 6.576, 8.012], [2.259, 8.384, 7.892], [7.382, 7.863, 10.746], [8.931, 4.444, 11.561], [1.263, 4.29, 12.098], [4.416, 10.061, 11.287], [0.204, 7.961, 6.38], [2.353, 4.4, 9.66], [7.57, 2.295, 10.637], [5.94, 6.484, 12.447], [5.098, 8.762, 11.949], [10.033, 2.837, 13.409], [8.663, 4.085, 9.006], [6.909, 0.91, 10.14], [3.627, 9.715, 9.905], [1.058, 5.63, 14.916], [5.299, 5.632, 11.219], [1.927, 1.822, 9.341], [10.285, 6.722, 12.797], [9.102, 10.183, 6.585], [2.8, 1.732, 5.249], [9.939, 0.973, 8.814], [10.948, 8.376, 24.438], [5.699, 8.205, 20.968], [5.672, 10.747, 21.066], [7.448, 3.128, 24.44], [10.925, 2.739, 19.174], [2.201, 4.421, 24.812], [3.948, 1.653, 23.051], [3.841, 5.475, 19.238], [10.946, 9.627, 22.854], [3.948, 3.127, 24.438], [3.874, 9.226, 17.297], [10.937, 9.416, 20.79], [5.563, 2.807, 17.194], [9.139, 6.834, 19.537], [9.198, 1.982, 24.865], [3.948, 6.904, 23.053], [7.449, 6.903, 23.052], [9.196, 9.671, 24.812], [9.198, 5.791, 23.34], [9.274, 10.806, 21.216], [10.949, 6.905, 23.049], [2.197, 1.98, 24.863], [2.112, 1.557, 19.587], [3.651, 10.67, 19.17], [2.13, 7.529, 17.435], [10.949, 4.159, 20.754], [3.948, 8.377, 24.44], [5.698, 1.981, 24.864], [2.124, 10.812, 21.217], [2.187, 10.144, 16.722], [10.948, 1.654, 23.052], [9.56, 6.9, 17.482], [9.352, 9.963, 16.588], [5.699, 7.231, 24.864], [5.79, 6.703, 19.454], [7.447, 9.626, 22.856], [10.947, 4.378, 22.858], [9.143, 8.295, 20.982], [7.394, 9.38, 20.707], [9.238, 1.546, 19.596], [7.449, 8.376, 24.439], [5.617, 6.098, 17.478], [2.273, 8.279, 20.902], [5.694, 4.422, 24.813], [9.195, 4.423, 24.814], [10.976, 5.48, 19.157], [7.448, 1.654, 23.053], [4.586, 8.314, 15.775], [9.2, 7.23, 24.865], [5.698, 0.54, 23.34], [7.408, 7.976, 19.103], [2.157, 5.536, 21.164], [3.948, 4.377, 22.854], [3.918, 4.084, 20.743], [7.452, 4.05, 20.703], [2.197, 0.541, 23.337], [7.637, 10.728, 19.221], [5.698, 5.791, 23.34], [5.697, 9.671, 24.813], [9.197, 0.542, 23.339], [7.448, 4.376, 22.856], [5.665, 5.474, 21.15], [4.029, 9.401, 20.753], [2.196, 9.671, 24.81], [4.1, 8.057, 19.051], [7.542, 5.471, 19.314], [3.948, 9.625, 22.855], [10.948, 3.127, 24.44], [2.193, 6.865, 19.462], [2.197, 5.791, 23.34], [2.197, 7.231, 24.865], [10.918, 8.034, 19.292], [4.233, 4.489, 17.122], [3.675, 2.804, 18.993], [9.972, 8.314, 10.732], [5.748, 1.484, 18.818], [7.691, 2.747, 19.051], [3.33, 7.014, 14.165], [2.06, 4.264, 17.02], [5.67, 3.001, 20.614], [7.259, 7.755, 16.041], [1.868, 2.829, 14.591], [9.064, 0.564, 14.24], [10.947, 10.676, 19.147], [10.644, 8.08, 15.018], [4.04, 4.668, 15.16], [5.508, 10.436, 17.426], [9.215, 2.978, 21.053], [9.292, 5.527, 21.185], [2.183, 2.971, 21.048], [1.05, 0.458, 13.654], [10.485, 4.872, 16.845], [10.157, 3.098, 16.226], [10.946, 8.906, 17.065]]}, "run_times": ["melt and quench of 2 cells with the learned potential PET-MAD, 64 runs (166 atoms): 2,533 to 7,048 s each on 4 vCPUs (AMD EPYC, Intel Xeon).", "r²SCAN relaxation, 128 runs (166 atoms): 292 to 1,799 s each on 16 vCPUs (AMD EPYC, Intel Xeon).", "HSE06 single point, 4 runs (166 atoms): 450 to 884 s each on 16 vCPUs (AMD EPYC, Intel Xeon)."]}